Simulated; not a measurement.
{"step": "SiHN(C(CH3)(NCH3))(CH3)* → SiN(C(CH3)(NCH3))(CH3)* + H*", "face": "Ni(111)", "about": "Part of a network of reactions for the thermal atomic layer deposition of Ni on itself. The slab was cut from the crystal at rev-vdW-DF2's lattice (a = 3.497 Å), and is 6.1 Å thick, with its lowest 50% of atoms held. It's a magnet in rev-vdW-DF2, with up to 0.7 μB on an atom, and the learned potentials that proposed its structures take no spin. In rev-vdW-DF2's tests of this slab with Cl, CO and an adatom, a finer k-mesh than the energies' moved an energy of adsorption by up to 0.01 eV (0.8%), a wider cell (where the site was the same) by 0.007 eV (0.4%), and more held layers by 0.01 eV (0.6%), where the percentages are of those energies' mean size. r²SCAN+rVV10 makes the clean slab a stronger magnet than rev-vdW-DF2 does (0.81 μB an atom against 0.65), and can stand apart on it: counted from CH₄ and H₂, it puts a C atom 0.48 eV higher, against at most 0.13 on the pure metals without spin.", "method": "Plane-wave PAW DFT in our DFT code. rev-vdW-DF2 made the structures and vibrations, from starts that learned potentials proposed, and r²SCAN+rVV10, optB88-vdW and RPBE are single points on those structures. optB88-vdW is close kin to rev-vdW-DF2, so their agreement shows little, and RPBE has no dispersion, so it binds large fragments too weakly. A star marks what is adsorbed. Each fragment is alone in its cell on a clean face, where a film that grows is crowded and rough. Energies are electronic, with no zero-point energy unless they say so. The slab is Ni64, with its lowest 32 atoms held, in a cell of 0.85 nm² by 25 Å, with a dipole correction. Its k-mesh is 2×2 shifted for structures and 3×3 shifted for energies, which are extrapolated from a Gaussian smearing of 0.2 eV. Each energy had a search for lower electronic states. rev-vdW-DF2's also tested for a magnet, and the other methods have spin only where it found one. Wavenumbers are with the slab held still, so by the reduced mass the stretch of a bond to one of its atoms is too low, by up to about half where that atom is much the lighter. Reactants and products are each at their lowest found, and apart, from runs that aren't among those timed here. Atoms count as bonded within 1.22 times the sum of their covalent radii plus 0.1 Å, and hollows of different stacking aren't told apart.", "search": "The learned potential PET-MAD began 18 scans and 40 guesses with the bonds half made, and refined the lowest, which it also tried at 24 other places. Another learned potential climbed from 32 copies of the lowest tops. DFT tried 2 of the lowest paths, and a lower one may exist. Moves between sites and conformers are taken to be faster than the step. One calculator jumped between all these structures, which is the likely cause of any warning on its trajectory's energy.", "known_errors": ["Against 15 barriers of small molecules on Ru, Rh, Ir and NiAl, derived from measurements (three are those of functionals that match molecular beams, one of them RPBE), the mean absolute error was 0.41 eV (46% of the mean size) in rev-vdW-DF2, 0.50 (55%) in r²SCAN+rVV10, 0.35 (39%) in optB88-vdW and 0.16 (18%) in RPBE. On average rev-vdW-DF2 put the 7 from the gas 0.56 eV (77%) too low, the 5 splittings on the surface 0.29 eV (31%) too low and the 3 recombinations 0.28 eV (22%) too high. In rev-vdW-DF2, 29 differences between them of over 0.2 eV (0.87 on average) were 58% off, and 86% had the right sign. So rev-vdW-DF2 missed our pass mark (0.2 eV and 25%, with differences under 50% off and 85% right in sign). RPBE met it. Trends between faces are barely tested. No measured case had a halogen, a precursor or a large ligand, or was on Mo or a silicide.", "A random 162 steps were searched again on PET-MAD alone, about three times as hard and from another seed. In rev-vdW-DF2 its top was over 0.1 eV lower (about 14% of a typical barrier) in 24, and that much higher in 11. Only 10 of the lower ones were converged saddles that lead to the products, and those were at most 0.5 eV lower.", "As a test of the program alone, VASP made r²SCAN+rVV10 single points on the same structures for 1099 steps of smaller fragments without spin. Its barriers differed from our DFT code's by a mean 0.004 eV (0.6% of their mean size), and by at most 0.03."], "outcome": "The top is a saddle that was converged on DFT's forces, with a negative curvature along its mode. DFT relaxations from its two sides gave the structures before and after it. Those could stop at 0.05 eV/Å, so either may be a shelf and no true minimum.", "top_above_the_reactants_eV": {"rev-vdW-DF2": 0.37, "r²SCAN+rVV10": 0.44, "optB88-vdW": 0.49, "RPBE": 0.85, "range": "0.48 eV, 89% of their mean size (0.12 eV without RPBE)"}, "reaction_energy_eV": {"rev-vdW-DF2": -0.32, "r²SCAN+rVV10": -0.19, "optB88-vdW": -0.28, "RPBE": -0.69, "range": "0.50 eV, 135% of their mean size (0.13 eV without RPBE)", "signs": "agree"}, "rates": {"about": "By transition-state theory, at kT/h over the highest in free energy of the top and the two sides, with no tunnelling, diffusion or count of equivalent paths. Where two fragments meet, a constant is per site, and is to be multiplied by both coverages. The adsorbate's atoms vibrate harmonically on a rigid slab, with imaginary modes and those under 50 cm⁻¹ raised to that, which understates the entropy of what is loosely bound.", "°C": [200, 300, 400], "forward": {"rev-vdW-DF2_zero_point_change_to_the_top_eV": -0.11, "rev-vdW-DF2_prefactor_over_the_top_at_300_°C_per_s": "1.3e+12", "log10_rate_constant_per_s": {"rev-vdW-DF2": [9.3, 9.9, 10.3], "r²SCAN+rVV10": [8.6, 9.2, 9.7], "optB88-vdW": [8.1, 8.9, 9.4], "RPBE": [4.2, 5.6, 6.6], "range": [5.1, 4.3, 3.7], "range_without_RPBE": [1.2, 1.0, 0.9]}}, "backward": {"rev-vdW-DF2_zero_point_change_to_the_top_eV": -0.11, "rev-vdW-DF2_prefactor_over_the_top_at_300_°C_per_s": "3.9e+11", "log10_rate_constant_per_s": {"rev-vdW-DF2": [5.3, 6.4, 7.2], "r²SCAN+rVV10": [5.9, 6.9, 7.7], "optB88-vdW": [4.5, 5.8, 6.7], "RPBE": [-3.8, -1.0, 0.9], "range": [9.7, 7.9, 6.8], "range_without_RPBE": [1.4, 1.1, 1.0]}}}, "in_rev-vdW-DF2": {"apart": {"SiHN(C(CH3)(NCH3))(CH3)*": "N to 1 Ni (×2); Si to 3 Ni", "SiN(C(CH3)(NCH3))(CH3)*": "N to 1 Ni; Si to 4 Ni", "H*": "H to 3 Ni"}, "along_the_path": {"before": {"eV_against_the_top_on_the_structures_mesh": -0.01, "parting_Si16–H17_Å": 1.75, "bonded": "N to 2 Ni; C to 1 Ni; N to 1 Ni; Si to 3 Ni; H to 1 Ni"}, "top": {"eV_against_the_top_on_the_structures_mesh": 0.0, "parting_Si16–H17_Å": 1.95, "bonded": "N to 2 Ni; C to 1 Ni; N to 1 Ni; Si to 3 Ni; H to 1 Ni"}, "after": {"eV_against_the_top_on_the_structures_mesh": -0.35, "parting_Si16–H17_Å": 2.91, "bonded": "N to 2 Ni; C to 1 Ni; N to 1 Ni; Si to 3 Ni; H to 3 Ni"}}, "at_the_top": {"bonds_to_the_slab_Å": {"N5–Ni(s)": [1.93, 2.0], "C6–Ni(s)": [1.95], "N11–Ni(s)": [2.01], "Si16–Ni(s)": [2.23, 2.25, 2.42], "H17–Ni(s)": [1.53]}, "own_bonds_Å": {"C1–N5": 1.48, "N5–C6": 1.44, "C6–C7": 1.52, "C6–N11": 1.49, "N11–C12": 1.48, "N11–Si16": 1.86}, "bader_charge_e": -0.21, "bader_charges_e": {"C1": 0.3, "N5": -0.98, "C6": 0.5, "C7": 0.02, "N11": -1.26, "C12": 0.29, "Si16": 1.01}, "work_function_eV": {"clean": 5.33, "with_it": 4.03}, "d_band_centre_of_the_bonded_atoms_when_clean_eV": -1.46, "moment_of_the_cell_μB": {"clean": 41.45, "with_it": 39.41}, "largest_move_of_a_slab_atom_Å": 0.16, "wavenumbers_cm-1": "490i 111 122 139 167 192 196 241 246 255 262 277 285 300 320 333 348 421 500 567 674 732 823 974 995 1013 1058 1063 1086 1097 1142 1161 1341 1376 1382 1406 1412 1418 1427 1429 1442 1687 2898 2905 2910 2973 2980 2982 2987 3004 3027", "structure_Å": "C1 0.00 0.00 2.74; H2 0.35 0.70 3.51; H3 0.87 -0.57 2.37; H4 -0.71 -0.71 3.19; N5 -0.61 0.73 1.60; C6 -1.72 1.60 1.88; C7 -2.68 1.15 2.97; H8 -2.21 1.25 3.97; H9 -3.59 1.76 2.96; H10 -2.96 0.10 2.81; N11 -1.33 3.03 2.01; C12 -0.22 3.32 2.96; H13 0.70 2.83 2.62; H14 -0.49 2.97 3.97; H15 -0.05 4.40 2.98; Si16 -2.58 4.39 1.79; H17 -4.13 3.28 1.40; Ni(s) -1.09 -0.54 0.14; Ni(s) 0.27 1.48 0.06; Ni(s) -2.39 1.52 0.05; Ni(s) -1.04 3.61 0.10; Ni(s) -3.65 3.63 0.00; Ni(s) -2.30 5.81 0.07"}}, "run_times": ["a search for a fragment's poses with the learned potential PET-MAD (81 atoms): 606 s on 16 vCPUs (Intel Xeon).", "a search for a step's saddles with the learned potential PET-MAD (81 atoms): 1,070 s on 16 vCPUs (AMD EPYC).", "rev-vdW-DF2 search for a saddle and its ends in our DFT code, with the learned potential PET-MAD choosing the steps (81 atoms): 1,513 s on 16 vCPUs (Intel Xeon).", "rev-vdW-DF2 relaxation of a slab in our DFT code (64 atoms): 78 s on 16 vCPUs (AMD EPYC).", "rev-vdW-DF2 single point on a slab in our DFT code, with a search for lower electronic states, 3 runs (64 to 81 atoms): 123 to 285 s each on 16 vCPUs (AMD EPYC).", "r²SCAN+rVV10 single point on a slab in our DFT code, with a search for lower electronic states, 2 runs (64 to 81 atoms): 663 to 859 s each on 16 vCPUs (AMD EPYC).", "optB88-vdW single point on a slab in our DFT code, with a search for lower electronic states, 2 runs (64 to 81 atoms): 302 to 463 s each on 16 vCPUs (AMD EPYC, Intel Xeon).", "RPBE single point on a slab in our DFT code, with a search for lower electronic states, 2 runs (64 to 81 atoms): 187 to 367 s each on 16 vCPUs (Intel Xeon).", "searches for saddles and their ends with a learned potential, and not DFT (81 atoms): 32 s on one shared H100.", "rev-vdW-DF2 force constants of an adsorbate by finite differences in our DFT code, 3 runs (81 atoms): 852 to 1,759 s each on 16 vCPUs (AMD EPYC, Intel Xeon)."]}